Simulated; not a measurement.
{"formula": "Ag2SbTe2", "space_group": "P-1", "property": "Mössbauer parameters", "of": {"nucleus": "121Sb"}, "method": {"name": "r²SCAN+rVV10", "program": "dft", "known_error": "These runs use's own PAW data, which differ from the ground state's."}, "notes": ["The parameters are for atoms at rest. Velocities are for the γ ray of 37.13 keV. The coupling is eQVzz, for the ground level's tabulated quadrupole moment Q of −543 mb (Stone, IAEA, INDC(NDS)-0833, 2021).", "Spin–orbit coupling is left out, which can move the gradients at and beside Sb and Te. In our tests it moved some heavy elements' by next to nothing, and Bi's in Bi₂Se₃ by over half.", "The remaining notes are on the crystal's structure and ground state.", "r²SCAN+rVV10 puts Cu's and Ag's filled d levels too high, so such a compound's gap is typically 0.6 to 1.1 eV too narrow, and can close."], "caution": "The crystal's structure or ground state is in some doubt; see the notes after the results.", "values": {"sites": {"Sb": {"isomer_shift_mm_per_s": -3.85, "quadrupole_coupling_mm_per_s": 10.66, "Vzz_1e21_V_per_m2": -24.3, "asymmetry": 0.51, "Vzz_axis": "at 80° to its shortest bond (to Te)"}}}, "structure": {"cell": {"a": 4.699, "b": 6.902, "c": 9.862, "alpha": 101.41, "beta": 103.29, "gamma": 109}, "sites": [["Ag", "2i", -0.0151, 0.173, 0.3243], ["Ag", "2i", 0.3267, 0.6413, 0.5056], ["Sb", "2i", 0.2712, 0.5648, 0.9072], ["Te", "2i", 0.2003, 0.2668, 0.6426], ["Te", "2i", 0.64, 0.9169, 0.8334]], "relaxed_in": "r²SCAN+rVV10", "starting_structure": "a calculated one from the Alexandria database"}, "ground_state": {"method": "r²SCAN+rVV10", "program": "dft", "energy_above_hull_meV_per_atom": 80, "magnetic_order": "none"}, "notes_on_the_results": {"notes": ["By Löwdin's projections in the DFT code, Sb's valence shell holds 1.85 s and 2.97 p electrons, of which the p orbital along the axis of Vzz holds 1.17 electrons, and the two across it 0.90 each on average. These counts move charge from anions to cations, so they compare only between sites with like neighbours, and to about 0.03 electron. In our tests such counts followed large changes of a gradient, but not always those of about 10%. In a few test crystals an s electron was worth about −19 mm/s of shift, and a p electron +1.", "The isomer shift is against InSb, from the density at the nucleus by a straight line that is fitted to the measured shifts of 16 sites. How well it ranks similar crystals hasn't been tested.", "The remaining notes are on the crystal's structure and ground state.", "The crystal's relaxation moved far from the starting structure."]}, "run_times": {"this_property": ["r²SCAN+rVV10 single point with electric field gradients (10 atoms, 1,512 k-points): 5.8 min on 16 vCPUs (Intel Xeon).", "r²SCAN+rVV10 single point with electric field gradients on a coarser k-mesh as a check (10 atoms, 756 k-points): 44 s on 16 vCPUs (Intel Xeon).", "r²SCAN+rVV10 single point (10 atoms, 160 k-points): 23 s on 16 vCPUs (AMD EPYC).", "Together these used 1.8 vCPU-hours."]}}